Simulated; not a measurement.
{"formula": "LiTaO3", "space_group": "P-1", "property": "Seebeck coefficient against doping and temperature", "of": {"carriers": "holes"}, "method": {"name": "Boltzmann equation at a constant relaxation time, on HSE06's bands with spin–orbit coupling, as our own script fitted them to its levels and r²SCAN's", "program": "The DFT code and BoltzTraP2 26.3.1", "known_error": "In our only tests with gaps over 1 eV in r²SCAN, on three oxides and TiCoSb, whose gaps reach 2.2 eV, it fell short of all 14 measured coefficients, typically by a third."}, "notes": ["BoltzTraP2 interpolated the bands from 437 k-points that symmetry leaves distinct, and misses further points near the edges by about 1 meV.", "Each mass is that of one parabolic band with as many holes and the same conductivity or Seebeck coefficient.", "The values without an axis are for grains of all orientations side by side. In so low a symmetry the axes are the conductivity's principal ones, which are found anew at each doping and temperature.", "While one sign of carrier conducts, the coefficient depends on how the relaxation time changes with energy, and not on its length. The second set of values has scattering in proportion to the density of states, which in doped crystals missed measurements by more, nearly always falling short, and sometimes had the wrong sign.", "Doping only moves the Fermi level in the static crystal's bands, which is crude at 10²¹ per cm³. Phonon drag and polarons are left out, and whether the crystal can be so doped or so heated isn't calculated.", "The remaining notes are on the crystal's structure and ground state.", "In a wide-gap oxide of Ti, V, Nb, Ta, Mo or W, the gap in r²SCAN is typically 0 to 15% below the measured edge of absorption, by our tests."], "caution": "Some of these results are doubtful; see the notes after them.", "structure": {"cell": {"a": 5.082, "b": 5.159, "c": 5.316, "alpha": 77.25, "beta": 64.97, "gamma": 79.41}, "sites": [["Li", "2i", 0.2043, 0.4563, 0.1637], ["Ta", "2i", 0.3287, 0.0209, 0.8138], ["O", "2i", 0.0268, 0.7714, 0.9433], ["O", "2i", 0.3308, 0.1974, 0.4553], ["O", "2i", 0.4552, 0.7588, 0.1064]], "relaxed_in": "r²SCAN", "starting_structure": "a calculated one from the Alexandria database"}, "values": {"net_doping_per_cm3": [1e+18, 1e+19, 1e+20, 1e+21], "seebeck_coefficient_microvolt_per_K": {"300 K": [704, 506, 312, 134], "600 K": [787, 589, 391, 198], "900 K": [830, 632, 434, 238]}, "seebeck_coefficient_with_scattering_by_density_of_states_microvolt_per_K": {"300 K": [620, 423, 233, 87], "600 K": [730, 531, 335, 151], "900 K": [782, 584, 386, 193]}, "seebeck_coefficient_by_axis_microvolt_per_K": {"best conducting": {"300 K": [706, 508, 313, 132], "600 K": [782, 584, 386, 191], "900 K": [821, 622, 424, 227]}, "second": {"300 K": [705, 507, 313, 137], "600 K": [790, 592, 394, 201], "900 K": [835, 636, 438, 242]}, "third": {"300 K": [683, 485, 292, 135], "600 K": [824, 626, 430, 249], "900 K": [893, 695, 498, 305]}}, "conductivity_over_relaxation_time_1e18_per_ohm_m_s": {"300 K": [0.014, 0.14, 1.4, 12], "600 K": [0.011, 0.11, 1.1, 9.9], "900 K": [0.0085, 0.085, 0.84, 7.9]}, "conductivity_over_relaxation_time_by_axis_1e18_per_ohm_m_s": {"best conducting": {"300 K": [0.028, 0.28, 2.8, 25], "600 K": [0.021, 0.21, 2.1, 19], "900 K": [0.016, 0.16, 1.6, 15]}, "second": {"300 K": [0.012, 0.12, 1.2, 11], "600 K": [0.0095, 0.095, 0.94, 8.8], "900 K": [0.0076, 0.076, 0.75, 7.1]}, "third": {"300 K": [0.0025, 0.025, 0.24, 1.9], "600 K": [0.002, 0.02, 0.2, 1.9], "900 K": [0.002, 0.02, 0.2, 2.0]}}, "fermi_level_below_the_valence_band_top_eV": {"300 K": [-0.14, -0.08, -0.02, 0.06], "600 K": [-0.35, -0.23, -0.11, 0.02], "900 K": [-0.59, -0.41, -0.23, -0.04]}, "conductivity_mass_in_electron_masses": {"300 K": [2.0, 2.0, 2.0, 2.3], "600 K": [2.6, 2.6, 2.6, 2.8], "900 K": [3.3, 3.3, 3.3, 3.5]}, "seebeck_mass_in_electron_masses": {"300 K": [5.1, 5.1, 5.2, 5.2], "600 K": [4.9, 4.9, 4.8, 4.7], "900 K": [4.5, 4.5, 4.5, 4.4]}, "highest_power_factor_over_relaxation_time_1e10_W_per_m_K2_s": {"300 K": 23, "600 K": 39, "900 K": 45}, "doping_at_that_power_factor_per_cm3": {"300 K": 7e+20, "600 K": 1e+21, "900 K": 1e+21}, "seebeck_coefficient_at_that_power_factor_microvolt_per_K": {"300 K": 159, "600 K": 198, "900 K": 238}, "gap_of_these_bands_eV": 5.89}, "ground_state": {"method": "r²SCAN", "program": "dft", "energy_above_hull_meV_per_atom": 63, "magnetic_order": "none"}, "notes_on_the_results": {"notes": ["The bands are r²SCAN's, corrected by a fit to HSE06's own levels at 69 k-points. Near the edges the fit misses a point that is left out of it by about 2 meV, on average.", "The bands have a gap of 5.89 eV, against a gap of 4.78 eV in r²SCAN with spin–orbit coupling.", "Within 0.3 eV of their top, the valence bands have maxima at a point near k = (0.23, 0.04, 0.31) (2 valleys), at a point near k = (0.24, 0.03, −0.18) (2 valleys, 0.03 eV lower), at the zone-boundary point k = (0, 0.5, 0) (one valley, 0.08 eV lower), at a point near k = (−0.15, 0.06, 0.32) (2 valleys, 0.22 eV lower) and further off at other points. Here k is in the reciprocal axes of the conventional cell. Valleys with a barrier of under 15 meV between them count as one.", "The highest power factor is sought among the dopings of 10¹⁷ to 10²¹ per cm³ that give the coefficient the carriers' own sign, and leave the Fermi level within 0.5 eV of the gap. At 600 and 900 K it is still rising at one of those limits.", "The remaining notes are on the crystal's structure and ground state.", "The crystal lies 63 meV per atom above another structure of this formula, a measured one (COD 2101846) in space group R3c."]}, "run_times": {"this_property": ["r²SCAN+SOC single point with band energies, 4 runs (10 atoms, 80 k-points): from 6 s (bands at 26 k-points) to 18 s (bands at 154 k-points) on 16 vCPUs (AMD EPYC), summing to 52 s.", "Gaussian-process model of a hybrid's correction to the bands, 3 runs: 3 s each on 4 vCPUs (AMD EPYC), summing to 9 s.", "HSE06+SOC single point with band energies, 2 runs (10 atoms, 48 k-points, light settings): 32 s (bands at 24 k-points) and 36 s (bands at 19 k-points) on 16 vCPUs (AMD EPYC).", "BoltzTraP2, band interpolation and Boltzmann transport (10 atoms, 11 bands, 437 irreducible k-points): 7 s on 4 vCPUs (AMD EPYC).", "BoltzTraP2, band interpolation and search for valleys (10 atoms, 11 bands, 437 irreducible k-points): 3 s on 4 vCPUs (AMD EPYC).", "Together these used 33 vCPU-minutes."]}}